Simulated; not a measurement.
{"formula": "GdRuO4", "space_group": "C2/c", "property": "orbital make-up of the electronic states", "method": {"name": "r²SCAN, with Löwdin's projections of the states", "program": "our DFT code", "known_error": "In our tests on 61 crystals, our DFT code and VASP agreed within 0.05 eV on a centre and 1 point on a share nine times in ten, but another choice of orbitals often changes a share by 10 to 60% of itself, and typically moves a centre by 0.1 eV, or by 0.3 for an early metal's d and 0.7 for a metal's p."}, "notes": ["Our DFT code projects the states on free atoms' orbitals, made orthogonal by Löwdin's method, and our own script averages over energy, so counts and shares are approximate.", "A shell's centre is the mean energy of the middle 80% of its filled states, over all its element's atoms, and its marks are the means around their 10% and 90% points. Its count includes its share of the bonds, so a formally empty shell has one too.", "What a shell has below the lowest energy that is counted, as in the 2s bands of N, O and F, is left out, so its count can be short.", "r²SCAN puts Gd's filled 4f states about 3 eV too high, and its empty ones too low.", "Energies are from the valence-band top, and states are counted down to −12 eV. A shell may have gaps between its marks, so its centre is a mean and needn't be a level. Weight in a distant band can pull a mark far out, and the centre too.", "The shares of the highest filled and the lowest empty state are means over any states that are degenerate with them. Those within 0.3 eV can differ, since a flatter band nearby can outweigh that state.", "The rest of the states lies in shells that aren't named, such as most elements' outer s, or in no orbital, as between the atoms. Most metals' empty p shells aren't projected on, so their neighbours' counts and shares take in part of that weight.", "The d shell of Gd is wide enough to take in part of the neighbours' states, so its weight in the filled states can be too high.", "These states are calculated without spin–orbit coupling, which would split Gd 4f.", "The remaining notes are on the crystal's structure and ground state.", "r²SCAN can choose the wrong magnetic order, or give one to a crystal that really has none."], "caution": "The crystal's structure or ground state is in some doubt; see the notes after the results.", "values": {"filled_shells": {"Gd 5d": {"electrons_per_atom": 1.1, "centre_eV": -3.76, "lower_mark_eV": -6.1, "upper_mark_eV": -1.2}, "Gd 4f": {"electrons_per_atom": 7.1, "centre_eV": -3.07, "lower_mark_eV": -3.5, "upper_mark_eV": -2.5}, "Ru 4d": {"electrons_per_atom": 5.6, "centre_eV": -4.31, "lower_mark_eV": -6.4, "upper_mark_eV": -0.4}, "O 2p": {"electrons_per_atom": 4.8, "centre_eV": -3.3, "lower_mark_eV": -5.9, "upper_mark_eV": -1.1}}, "shares_within_0.3_eV_of_the_valence_band_top_percent": {"O 2p": 53, "Ru 4d": 40, "Gd 5d": 3, "Gd 4f": 1, "the rest": 3}, "shares_within_0.3_eV_of_the_conduction_band_bottom_percent": {"Ru 4d": 63, "O 2p": 30, "Gd 5d": 3, "Gd 4f": 1, "the rest": 3}, "shares_of_the_highest_filled_state_percent": {"O 2p": 56, "Ru 4d": 38, "Gd 4f": 2, "Gd 5d": 1, "the rest": 3}, "shares_of_the_lowest_empty_state_percent": {"Ru 4d": 65, "O 2p": 27, "Gd 5d": 4, "Gd 4f": 1, "the rest": 3}}, "structure": {"cell": {"a": 6.791, "b": 10.847, "c": 5.009, "beta": 127.02}, "sites": [["Gd", "4e", 0, 0.1361, 0.25], ["Ru", "4e", 0, 0.5835, 0.25], ["O", "8f", 0.146, 0.2976, 0.6566], ["O", "8f", 0.2325, 0.4611, 0.2269]], "relaxed_in": "r²SCAN", "starting_structure": "a calculated one from the Open Quantum Materials Database"}, "ground_state": {"method": "r²SCAN", "program": "our DFT code", "energy_above_hull_meV_per_atom": 51, "magnetic_order": "antiferromagnetic"}, "notes_on_the_results": {"notes": ["The remaining notes are on the crystal's structure and ground state.", "The crystal lies 51 meV per atom above another structure of this formula, one built by analogy with a form of SmRuO₄, in space group P2_1/c.", "In its magnetic order, a distortion shifts atoms by up to 0.01 Å, which is averaged out in the structure that is given.", "Without a U, the gap in r²SCAN of a compound with moments on an open d shell can be several times too narrow.", "The ground state leaves out spin–orbit coupling, which is strong on Ru, and can change or remove the moments, and with them the order and any gap."]}, "run_times": {"this_property": ["Our DFT code, r²SCAN single point with density of states (24 atoms, 120 k-points, 770-point k-mesh for the density of states, spin-polarised): 5.5 min on 16 vCPUs (AMD EPYC)."]}}